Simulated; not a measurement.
{"formula": "LiTl3Cl6", "space_group": "P2_1/c", "property": "spin–orbit splittings at the band edges", "method": {"name": "r²SCAN with spin–orbit coupling", "program": "dft", "known_error": "In our tests on 11 semiconductors with no atom heavier than tellurium, r²SCAN's split-off energies were typically 5% under the measured ones (in Carrier and Wei, arXiv:cond-mat/0403409), while its gaps are usually too narrow, and its spin splittings have had only one test against measurement (Sakano et al., arXiv:1205.3005)."}, "notes": ["The bands, and so the gap, were made self-consistent with spin–orbit coupling, with no atom moved.", "The crystal has an inversion, which with time reversal keeps every level twofold, so no band's spins are split.", "Coordinates of k are in the reciprocal axes of the conventional cell.", "The remaining notes are on the crystal's structure and ground state.", "The gap of a halide in r²SCAN+rVV10 is typically 25 to 35% too narrow, by our tests."], "structure": {"cell": {"a": 7.032, "b": 7.143, "c": 12.373, "beta": 124.38}, "sites": [["Li", "2a", 0, 0, 0], ["Tl", "2d", 0.5, 0, 0.5], ["Tl", "4e", 0.237, 0.0501, 0.7493], ["Cl", "4e", 0.1732, 0.2087, 0.471], ["Cl", "4e", 0.2659, 0.7026, 0.4738], ["Cl", "4e", 0.3057, -0.0009, 0.2485]], "relaxed_in": "r²SCAN+rVV10", "starting_structure": "a calculated one from the Alexandria database"}, "values": {"r²SCAN_gap_without_the_coupling_eV": 1.88, "r²SCAN_gap_with_the_coupling_eV": 1.89, "valence_top_at": "near k = (0.12, 0.4, −0.13)", "conduction_bottom_at": "Γ", "valence_spin_splitting_meV": 0, "valence_spin_splitting_coefficient_α_eV_Å": 0, "conduction_spin_splitting_meV": 0, "conduction_spin_splitting_coefficient_α_eV_Å": 0}, "ground_state": {"method": "r²SCAN+rVV10", "program": "dft", "energy_above_hull_meV_per_atom": 4, "magnetic_order": "none"}, "notes_on_the_results": {"notes": ["Without the coupling, neither edge is a threefold level that lies clear of the other bands, so no split-off energy is given."]}, "run_times": {"this_property": ["r²SCAN single point (20 atoms, 24 k-points): 18 s on 4 vCPUs (Intel Xeon).", "r²SCAN single point (20 atoms, 72 k-points): 11 s on 16 vCPUs (Intel Xeon).", "r²SCAN single point with band energies, 3 runs (20 atoms, 24 k-points): from 9 s (bands at 19 k-points) to 16 s (bands at 24 k-points) on 16 vCPUs (Intel Xeon), summing to 41 s.", "r²SCAN+SOC single point with band energies (20 atoms, 24 k-points, with a search for the band edges over many further k-points): 23 s on 16 vCPUs (Intel Xeon).", "Together these used 21 vCPU-minutes."]}}